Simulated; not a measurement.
{"formula": "AuOF", "space_group": "R-3", "property": "point defect", "of": {"defect": "F vacancy"}, "method": {"name": "DD-RSH-CAM supercell at one k-point, with the atoms held where r²SCAN left them after a search in PBEsol, and corrected for its size", "program": "VASP 6.6.1, with our DFT code for the band gap and the permittivities, and pydefect 0.10.1 for the correction", "known_error": "Seven anion vacancies' levels were 0.2 eV from measured ones on average."}, "notes": ["Charges from +1 to −1 were calculated, in a supercell of 72 atoms whose images lie 11.3 Å apart. There, at one mean-value k-point, away from Γ, VASP relaxed six defect structures with PBEsol, and then, with r²SCAN, the best at each charge that the defect held. A relaxation stops, often at its first step in the second functional, once it is predicted to gain under 4 meV more in the first or 8 meV in the second, and that gain is counted. One that runs out of steps may have up to 50 meV left. The size correction (after Kumagai and Oba) uses a static permittivity of 4.9 to 5.1 by axis.", "Only the nearest neighbours are listed, so longer bonds may be left out.", "The remaining notes are on the crystal's structure and ground state.", "In our tests on compounds of Rh, Ir, Pd, Pt or Au with oxygen or a halogen, the gap in r²SCAN was typically 30 to 50% narrower than HSE06's, which may itself be too wide."], "caution": "Some of these results are doubtful; see the notes after them.", "structure": {"cell": {"a": 13.35, "c": 6.239}, "sites": [["Au", "18f", 0.0537, 0.4658, 0.1795], ["O", "18f", 0.0054, 0.5837, 0.1201], ["F", "18f", 0.0725, 0.2136, 0.7899]], "relaxed_in": "r²SCAN", "starting_structure": "a guess, made by putting other elements into another crystal's structure, and relaxing or resizing it with learned potentials"}, "values": {"host_band_gap_eV": 5.21, "stable_charges": [1, 0, -1], "transition_levels": [{"charges": "+1/0", "above_valence_band_eV": 2.29, "below_conduction_band_eV": 2.92}, {"charges": "0/-1", "above_valence_band_eV": 4.24, "below_conduction_band_eV": 0.97}]}, "ground_state": {"method": "r²SCAN", "program": "our DFT code", "energy_above_hull_meV_per_atom": 0, "magnetic_order": "none"}, "notes_on_the_results": {"notes": ["VASP then ran DD-RSH-CAM on three of the defect's structures and on the perfect cell, with the atoms held. Those are the states that were stable in r²SCAN or might become so, and the hybrid hasn't tested any other charge. The valence-band top is the perfect cell's highest level, moved by r²SCAN's step from its k-point to the true top, and the gap of 5.2 eV is DD-RSH-CAM's by our DFT code. These values leave out spin–orbit coupling, which narrows the ground state's gap by 0.03 eV. DD-RSH-CAM's share of exact exchange falls from 100% at short range to 25% at long range, which is the inverse of the crystal's electronic permittivity, and is half way between at 0.4 Å. Where a band edge is made of d levels whose shell isn't full, DD-RSH-CAM's gap can be far too wide: by 1 to 3 eV in the monoxides from MnO to NiO (Liu et al., 2020, J. Phys.: Condens. Matter 32, 015502). In our tests it is 0.7 eV too wide in TiO₂, whose shell is empty, and in LiCoO₂, whose cobalt has no moment, it is 6.5 eV where HSE06 gives 4.2.", "As the Fermi level rises through the gap, the defect's charge goes from +1 to 0, then −1. (+1/0) lies 2.29 eV above the valence-band top and 2.92 eV below the conduction-band bottom. (0/−1) lies 4.24 eV above the valence-band top and 0.97 eV below the conduction-band bottom.", "Counting from the valence-band top, the study from r²SCAN's energies, in HSE06's gap of 3.2 eV, has (+1/0) at 1.44 eV; (0/−1) at 2.71 eV. That puts (+1/0) 1.79 eV and (0/−1) 0.52 eV below HSE06's conduction-band bottom.", "At a charge of +1, one F atom nearby moves 1.2 Å, to lie between two empty sites, and then has 2 Au at 2.05 to 2.11 Å. At a charge of 0, with one unpaired electron and 87% of the atoms' spin on one Au and one O, its nearest Au (at first 1.92 Å away) moves about 0.05 Å inwards. At a charge of −1, its nearest Au (at first 1.92 Å away) moves about 0.2 Å inwards.", "At a charge of −1, DD-RSH-CAM leaves a force of 1.6 eV/Å, net of any in the perfect cell, on an atom, so that state might gain up to some tenths of an eV by relaxing."]}, "run_times": {"this_property": ["Our DFT code, r²SCAN DFPT permittivity and Born charges with their ground state (18 atoms, 54 k-points, further k-points of its own for the field's response): 25 s on 16 vCPUs (AMD EPYC).", "Our DFT code, RPA@r²SCAN dielectric matrix at one q-point with its ground state (18 atoms, 2 k-points, 1,339 empty bands, 150 eV screening cutoff): 31 s on 16 vCPUs (AMD EPYC).", "Our DFT code, DD-RSH-CAM single point (18 atoms, 32 k-points): 85 s on 16 vCPUs (AMD EPYC).", "Our DFT code, DD-RSH-CAM's screened stand-in single point with band energies (18 atoms, 32 k-points, bands at 2 k-points): 1.9 min on 16 vCPUs (AMD EPYC).", "Our DFT code, r²SCAN single point (18 atoms, 32 k-points): 9 s on 4 vCPUs (AMD EPYC).", "Our DFT code, HSE06 single point with band energies (18 atoms, 32 k-points, bands at 2 k-points): 71 s on 16 vCPUs (AMD EPYC).", "Our DFT code, r²SCAN single point with band energies (18 atoms, 80 k-points, bands at 4 k-points): 12 s on 4 vCPUs (AMD EPYC).", "Our DFT code, r²SCAN DFPT Γ-point phonons, permittivity and Born charges with their ground state (18 atoms, 54 k-points, further k-points of its own for the field's response): 44 s on 16 vCPUs (AMD EPYC).", "pydefect, finite-size charge corrections, 7 runs: 2 to 3 s each on 4 vCPUs (AMD EPYC), summing to 16 s.", "Its runs, timed or not, include those on the perfect crystal, and the semilocal search for the defect's structures."]}}